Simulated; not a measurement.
{"formula": "BaCu2Au9", "space_group": "I4_1/amd", "property": "Mössbauer parameters", "of": {"nucleus": "197Au"}, "method": {"name": "r²SCAN", "program": "dft", "known_error": "Those of linear gold(I) were 11 to 38% too small, and those of square-planar gold(III) up to 1.9 mm/s off, most of all where the measured one is near zero."}, "notes": ["Spin–orbit coupling is left out, which can move the gradients at and beside Au. In our tests it moved some heavy elements' by next to nothing, and Bi's in Bi₂Se₃ by over half.", "Where the asymmetry is near 1, the signs and Vzz's axis say little."], "values": {"sites": {"Au1": {"isomer_shift_mm_per_s": null, "quadrupole_splitting_mm_per_s": 1.56, "Vzz_1e21_V_per_m2": 14.7, "asymmetry": 0, "Vzz_axis": "along c"}, "Au2": {"isomer_shift_mm_per_s": null, "quadrupole_splitting_mm_per_s": -1.45, "Vzz_1e21_V_per_m2": -12.2, "asymmetry": 0.85, "Vzz_axis": "at 42° to its shortest bond (to Cu)"}}}, "structure": {"origin_choice": 2, "cell": {"a": 11.209, "c": 7.225}, "sites": [["Ba", "4a", 0, 0.75, 0.125], ["Cu", "8d", 0, 0, 0.5], ["Au", "4b", 0, 0.25, 0.375], ["Au", "32i", 0.121, 0.0465, 0.1892]], "relaxed_in": "r²SCAN", "starting_structure": "a calculated one from the Alexandria database"}, "ground_state": {"method": "r²SCAN", "program": "dft", "energy_above_hull_meV_per_atom": 15, "magnetic_order": "none"}, "notes_on_the_results": {"notes": ["The parameters are for atoms at rest. Velocities are for the γ ray of 77.3 keV. The splitting has the sign of eQVzz, for the ground level's tabulated quadrupole moment Q of +547 mb (Stone, IAEA, INDC(NDS)-0833, 2021). A site's number counts its element's sites in the structure's order.", "At Au1 the isomer shift comes out as −0.03 mm/s.", "At Au2 the isomer shift comes out as +1.27 mm/s.", "By Löwdin's projections in the DFT code, Au1's d orbitals hold 9.77 electrons, and dxy + dx²−y² − (dxz + dyz)/2 − dz² is 0.00, with z along the axis of Vzz; Au2's d orbitals hold 9.76 electrons, and dxy + dx²−y² − (dxz + dyz)/2 − dz² is +0.02, with z along the axis of Vzz. These counts move charge from anions to cations, so they compare only between sites with like neighbours, and to about 0.03 electron. A positive imbalance makes Vzz more positive, but uneven p orbitals, which aren't counted, often outweigh it.", "The isomer shift is against a source in Pt, from the density at the nucleus by a straight line that is fitted to the measured shifts of 12 sites. It misses those by nearly a fifth of their range, so the shift isn't given as a value."]}, "run_times": {"this_property": ["r²SCAN single point with electric field gradients (24 atoms, 384 k-points): 3.9 min on 4 vCPUs (Intel Xeon).", "r²SCAN single point with electric field gradients on a coarser k-mesh as a check (24 atoms, 256 k-points): 2.6 min on 4 vCPUs (Intel Xeon).", "r²SCAN single point (24 atoms, 256 k-points): 66 s on 16 vCPUs (Intel Xeon).", "Together these used 43 vCPU-minutes."]}}